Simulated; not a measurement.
{"formula": "CoCl2·6H2O", "space_group": "C2/m", "property": "effective masses", "method": {"name": "r²SCAN+U+rVV10 without spin–orbit coupling or phonons, as the bare bands' conductivity masses, averaged over each edge's carriers at 300 K", "program": "The DFT code and BoltzTraP2 26.3.1"}, "notes": ["A carrier's mass is the harmonic mean over directions.", "The distance to the next band is the least at one k-point, among the states within 0.1 eV of the edge.", "The moments are held in their order, which a real crystal may have lost at 300 K. Another order, even of nearly the same energy, can halve or double a heavy mass.", "Values are capped at 50 mₑ. A heavier mass is only rough, and the interpolation's noise can make it far too light.", "These masses can depend strongly on the U, and with the same U two codes differed by a quarter in one of our tests. Real carriers in such a crystal may hop as small polarons, which are left out.", "The remaining notes are on the crystal's structure and ground state.", "In our tests on oxides, the gap in r²SCAN with a U missed measured ones by 0.5 eV on average, and was about as often too wide as too narrow.", "r²SCAN+U+rVV10 can choose the wrong magnetic order, or give one to a crystal that really has none."], "caution": "Some of these results are doubtful; see the notes after them.", "structure": {"cell": {"a": 10.326, "b": 6.977, "c": 6.429, "beta": 123.36}, "sites": [["Co", "2a", 0, 0, 0], ["O", "4i", 0.2885, 0, 0.7079], ["O", "8j", 0.0341, 0.2044, 0.2607], ["H", "4i", 0.1857, 0, 0.555], ["H", "4i", 0.274, 0, 0.8465], ["H", "8j", 0.0561, 0.2687, 0.7592], ["H", "8j", 0.1056, 0.3088, 0.2831], ["Cl", "4i", 0.2798, 0, 0.1808]], "relaxed_in": "r²SCAN+U+rVV10 (U = 2.3 eV on Co)", "starting_structure": "a calculated one from the Materials Project"}, "values": {"electron_mass_mₑ": "over 50", "electron_masses_by_direction_mₑ": {"along b": "over 50", "at 16° from the normal to the ab plane": "over 50", "at 16° from a": "over 50"}, "electron_density_of_states_mass_mₑ": 29, "effective_density_of_conduction_states_at_300_K_per_cm3": 3.9e+21, "distance_to_the_next_conduction_band_of_its_spin_eV": 1.02, "hole_mass_mₑ": 22, "hole_masses_by_direction_mₑ": {"along b": 9.6, "at 13° from the normal to the bc plane": 48, "at 13° from c": "over 50"}, "hole_density_of_states_mass_mₑ": 11, "effective_density_of_valence_states_at_300_K_per_cm3": 9.7e+20, "distance_to_the_next_valence_band_of_its_spin_eV": 0.0}, "ground_state": {"method": "r²SCAN+U+rVV10", "program": "dft", "energy_above_hull_meV_per_atom": 0, "magnetic_order": "antiferromagnetic"}, "notes_on_the_results": {"notes": ["Electrons: 910 mₑ along b, 1500 at 16° from the normal to the ab plane and 8000 at 16° from a, with a harmonic mean of 1600. Their density-of-states mass, with all bands and valleys, is 29.1 mₑ. At the edge's own wavevector, the next band of its spin lies 1.05 eV higher. Among the states within 0.1 eV of the edge, that vertical distance falls to about 1.02 eV.", "Holes: 9.58 mₑ along b, 48.4 at 13° from the normal to the bc plane and 91 at 13° from c, with a harmonic mean of 22.0. Their density-of-states mass, with all bands and valleys, is 11.4 mₑ. At the edge's own wavevector, the next band of its spin lies 0.07 eV lower. Among the states within 0.1 eV of the edge, that vertical distance falls to zero.", "The magnetic cell is twice as large as the crystal's primitive cell. That folds the bands, so the next band can be the same one, brought from another wavevector."], "on_the_method": {"known_error": "We have no test on magnets or on crystals of molecules or on bands as narrow as its electrons' and holes', whose masses depend strongly on the functional and the U, and whose real carriers often hop as small polarons."}}, "run_times": {"this_property": ["r²SCAN+U+rVV10 single point with band energies, 4 runs (42 atoms, 108 k-points, spin-polarised): from 24 s (bands at 44 k-points) to 88 s (bands at 320 k-points) on 16 vCPUs (AMD EPYC), summing to 3.5 min.", "BoltzTraP2, band interpolation and Boltzmann transport (42 atoms, 10 bands, 67 irreducible k-points): 5 s on 4 vCPUs (AMD EPYC).", "Together these used 57 vCPU-minutes."]}}